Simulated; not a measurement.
{"formula": "KGdP4O12", "space_group": "C2/c", "property": "lattice thermal conductivity", "of": {"temperature_K": 300}, "method": {"name": "the phonons' Boltzmann equation with three-phonon, four-phonon and isotope scattering but none by spins, and wave-like tunnelling between branches, on forces from r²SCAN", "program": "The DFT code, phono3py 4.13 and FourPhonon 1.3, with our own scripts for the force constants", "known_error": "In our test of r²SCAN near 300 K on 7 crystals with such strongly damped phonons, it was typically a factor of 1.4 from the measured value, and mostly too low. None of those was a metal or a magnet, or held hydrogen."}, "notes": ["The conductivity is a mean over directions, for the perfect lattice as it is at 0 K, whether or not that survives to this temperature.", "The force constants were fitted to the forces in 70 randomly displaced supercells, with Born charges found by perturbation theory with PBEsol, on the crystal as relaxed in that.", "The forces are those of the ferromagnetic state that was calculated, at 0 K. Heat that the spins carry is left out, and so is their scattering of phonons. That scattering would lower the lattice's part, above all where the spins are disordered. In our test at 300 K, MnF₂, MnO and MnTe, and NiO and Fe₂O₃ with a U, came out at 0.7 to 1.4 times their measured conductivities, but Cr₂O₃ at 3.4 times.", "The strongest bonds set the cubic forces' share, which says little of a loosely held atom.", "The carriers' medians are weighted by the heat that each mode carries, and that of the free path needn't be the product of the other two. These medians follow whichever modes still carry the heat, so more scattering can raise them.", "Branches are counted from the lowest at each wavevector.", "The phonons' mesh has 150 wavevectors, and a listed mode's share of the heat is that of all its equivalent wavevectors together. The modes nearest Γ also stand for the longer waves that the mesh misses, so their shares, and those of the lowest frequencies, depend on the mesh. The four-phonon rates are sampled at random, so the lifetime and share of a mode that is scattered mostly that way can be far off.", "Tunnelling between branches is in the conductivity, and is left out of the shares of the heat and of the medians.", "The heat capacity and the diffusivity too are the vibrations' alone.", "Wavevectors q are in the reciprocal axes of the conventional cell.", "The remaining notes are on the crystal's structure and ground state.", "The gap in r²SCAN is typically 20 to 30% too narrow, by our tests.", "r²SCAN can choose the wrong magnetic order, or give one to a crystal that really has none."], "caution": "Some of these results are doubtful; see the notes after them.", "values": {"conductivity_W_per_m_K": 1.2, "conductivity_by_axis_W_per_m_K": {"a": 1.4, "b": 1.1, "c": 1.1}, "isotopically_pure_conductivity_W_per_m_K": 1.2, "conductivity_in_100_nm_grains_W_per_m_K": 1.1, "conductivity_by_axis_within_one_100_nm_grain_W_per_m_K": {"a": 1.2, "b": 1.0, "c": 1.0}, "frequency_below_which_heat_is_carried_in_100_nm_grains_cm-1": {"50%": 61, "90%": 475}, "percent_of_heat_by_the_lowest_three_branches_in_100_nm_grains": 27, "lattice_thermal_diffusivity_mm2_per_s": 0.6, "isochoric_heat_capacity_MJ_per_m3_K": 2.02, "heat_carriers": {"median_free_path_nm": 5.5, "median_speed_km_per_s": 2.3, "median_lifetime_ps": 2.4, "percent_of_heat_capacity_that_carries_half_the_heat": 1.2}, "frequency_below_which_heat_is_carried_cm-1": {"50%": 57, "90%": 448}, "percent_of_heat_by_frequency_cm-1": {"0 to 100": 73, "100 to 200": 9, "200 to 300": 2, "300 to 400": 5, "400 to 500": 5, "500 to 600": 3, "over 600": 3}, "percent_of_heat_by_branch": {"1": 6, "2": 11, "3": 14, "4": 17, "5": 16, "6": 4, "7 to 108": 33}, "modes_that_carry_the_most_heat": [{"branch": 4, "at": "q = (0, 0, 1/5)", "equivalent_wavevectors": 2, "frequency_cm-1": 35, "speed_km_per_s": 4.9, "lifetime_ps": 12, "percent_of_heat": 5.6}, {"branch": 2, "at": "q = (1/5, 0, 0)", "equivalent_wavevectors": 2, "frequency_cm-1": 29, "speed_km_per_s": 3.1, "lifetime_ps": 18, "percent_of_heat": 4.5}, {"branch": 4, "at": "q = (0, 1/3, 0)", "equivalent_wavevectors": 2, "frequency_cm-1": 36, "speed_km_per_s": 3.8, "lifetime_ps": 9.3, "percent_of_heat": 4.1}, {"branch": 1, "at": "q = (1/5, 0, 0)", "equivalent_wavevectors": 2, "frequency_cm-1": 28, "speed_km_per_s": 3.1, "lifetime_ps": 14, "percent_of_heat": 3.4}, {"branch": 2, "at": "q = (0, 1/3, 1/5)", "equivalent_wavevectors": 4, "frequency_cm-1": 28, "speed_km_per_s": 2.2, "lifetime_ps": 13, "percent_of_heat": 3.0}, {"branch": 5, "at": "q = (1/5, 0, −1/5)", "equivalent_wavevectors": 2, "frequency_cm-1": 44, "speed_km_per_s": 4.4, "lifetime_ps": 5.1, "percent_of_heat": 2.6}, {"branch": 5, "at": "q = (0, 1/3, 1/5)", "equivalent_wavevectors": 4, "frequency_cm-1": 56, "speed_km_per_s": 4.0, "lifetime_ps": 3.0, "percent_of_heat": 2.2}, {"branch": 5, "at": "q = (1/5, 1/3, −1/5)", "equivalent_wavevectors": 4, "frequency_cm-1": 55, "speed_km_per_s": 4.1, "lifetime_ps": 2.9, "percent_of_heat": 2.2}], "heat_capacity_weighted_anharmonic_linewidth_percent_of_frequency": 4.3, "cubic_forces_at_classical_thermal_displacements_percent_of_harmonic": 13, "four_phonon_percent_of_heat_carrying_phonons_scattering": 17, "tunnelling_percent_of_conductivity": 33}, "structure": {"cell": {"a": 7.847, "b": 12.37, "c": 10.522, "beta": 110.78}, "sites": [["K", "4e", 0, 0.1837, 0.25], ["Gd", "4e", 0, 0.8805, 0.25], ["P", "8f", 0.0422, 0.3285, 0.9991], ["P", "8f", 0.2179, 0.4771, 0.4399], ["O", "8f", 0.0588, 0.2429, 0.5983], ["O", "8f", 0.0688, 0.428, 0.9125], ["O", "8f", 0.0948, 0.3722, 0.4293], ["O", "8f", 0.1491, 0.0126, 0.4184], ["O", "8f", 0.2117, 0.2989, 0.1138], ["O", "8f", 0.2196, 0.0264, 0.6771]], "relaxed_in": "r²SCAN", "starting_structure": "a measured one from the Crystallography Open Database"}, "ground_state": {"method": "r²SCAN", "program": "dft", "energy_above_hull_meV_per_atom": 0, "magnetic_order": "ferromagnetic", "kind_of_order_is_decided_in_this_method": false}, "notes_on_the_results": {"notes": ["The conductivity would be 18% higher without four-phonon scattering, and unchanged in the relaxation-time approximation.", "Our own correction for the longest sound waves, which phono3py's mesh samples poorly, gives 10% of the conductivity.", "The grains' walls are taken to scatter every phonon. The conductivity in grains includes 0.40 W/(m K) of tunnelling, which was calculated again with the walls' scattering added to the modes' widths. The values by axis within one grain include tunnelling.", "Tunnelling isn't calculated again for the mean values without four-phonon scattering and with one isotope of each element, but is held at 0.40 W/(m K).", "By the fitted force constants, the lowest optical mode at Γ is 18 cm⁻¹, with 70% of its kinetic energy on K and 19% on O; and the lowest mode of the waves that double the cell, at q = (0, 0, 1/2), is 25 cm⁻¹, with 67% of its kinetic energy on K and 17% on O. Under 40 cm⁻¹ the fit can be off by tens of cm⁻¹, and can hide a weak instability. A mode can be low because its atoms are heavy, so these shares needn't show which atom is held most loosely.", "At 300 K its phonons are strongly damped. Heat then also shifts their frequencies, which is left out, and can change the value by a third or more.", "In its harmonic spectrum, by frozen waves, a mode at Γ or on the zone's boundary is too soft, beside the calculation's noise, to be sure of its frequency or that it's real.", "The remaining notes are on the crystal's structure and ground state.", "The magnetic order is undecided, since the lowest states are too close to rank with confidence."]}, "run_times": {"this_property": ["Drawing of randomly displaced supercells: 4 s on 4 vCPUs (AMD EPYC).", "r²SCAN single point, 74 runs (spin-polarised): from 18 s (108 atoms, 2 k-points) to 2.0 min (180 atoms, 6 k-points) on 16 vCPUs (AMD EPYC), summing to 54 min.", "PBEsol single point (36 atoms, 24 k-points, spin-polarised): 27 s on 4 vCPUs (AMD EPYC).", "PBEsol single point (36 atoms, 100 k-points, spin-polarised): 23 s on 16 vCPUs (AMD EPYC).", "PBEsol relaxation (36 atoms, 24 k-points, spin-polarised, 9 steps): 27 s on 16 vCPUs (AMD EPYC).", "PBEsol single point with band energies, 3 runs (36 atoms, 100 k-points, spin-polarised): from 22 s (bands at 10 k-points) to 39 s (bands at 39 k-points) on 16 vCPUs (AMD EPYC), summing to 99 s.", "PBEsol DFPT permittivity and Born charges with their ground state (36 atoms, 3×3×3 k-mesh, further k-points of its own for the field's response, spin-polarised): 77 s on 16 vCPUs (AMD EPYC).", "phono3py and FourPhonon, phonon Boltzmann transport with three-phonon scattering and randomly sampled four-phonon processes, after a fit of force constants to given forces (36 atoms, 150 three-phonon q-points): 15 min on 16 vCPUs (AMD EPYC).", "Together these used 19 vCPU-hours."]}}